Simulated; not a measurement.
{"formula": "YNiSi3", "space_group": "Cmmm", "property": "relaxed structure and ground state", "method": {"name": "PBE", "program": "dft", "in_general": "The crystal is relaxed with density functional theory in a plane-wave PAW code, using PBE, a GGA functional, with spin. DFT starts from a learned potential's guess (PET-MAD or PET-OMat) where that lies near the starting structure, and from the starting structure too where the guess goes far. A few collinear magnetic orders are tried wherever a moment survives, and the relaxation keeps the starting symmetry unless such an order lowers it. All this is at 0 K, for perfectly ordered crystals, without zero-point energy, spin–orbit coupling, a Hubbard U or long-range dispersion forces."}, "structure": {"cell": {"a": 3.94, "b": 21.041, "c": 3.964}, "sites": [["Y", "4i", 0, 0.169, 0], ["Ni", "4j", 0, 0.39, 0.5], ["Si", "4i", 0, 0.4439, 0], ["Si", "4j", 0, 0.0561, 0.5], ["Si", "4j", 0, 0.2823, 0.5]], "relaxed_in": "PBE", "starting_structure": "a calculated one from the Materials Project", "before_relaxation": {"space_group": "Cmmm", "cell": {"a": 3.916, "b": 20.938, "c": 3.96}, "sites": [["Y", "4i", 0, 0.1688, 0], ["Ni", "4j", 0, 0.3902, 0.5], ["Si", "4i", 0, 0.4438, 0], ["Si", "4j", 0, 0.0562, 0.5], ["Si", "4j", 0, 0.2825, 0.5]]}}, "values": {"volume_Å3_per_atom": 16.43, "density_g_per_cm3": 4.69, "formation_energy_eV_per_atom": -0.698, "band_gap_eV": 0.0, "magnetic_order": "none"}, "notes_on_the_results": {"notes": ["Relaxed YNiSi₃: space group Cmmm, 10 atoms in the primitive cell, 16.43 Å³ per atom, 4.69 g/cm³", "Neighbours: Y has 10 Si (4 at 2.98, 4 at 3.09 and 2 at 3.10 Å) and 4 Ni at 3.06 Å. Ni has 5 Si (3 at 2.27 and 2 at 2.28 Å) and 4 Y at 3.06 Å. Si1 has 2 Ni at 2.28 Å, 1 Si at 2.36 Å and 2 Y at 3.09 Å [4 more Si at 2.79 Å]. Si2 has 2 Ni at 2.27 Å, 1 Si at 2.36 Å and 2 Y at 3.09 Å [4 more Si at 2.79 Å]. Si3 has 1 Ni at 2.27 Å, 2 Si at 2.39 Å and 6 Y (4 at 2.98 and 2 at 3.10 Å). The shortest Y–Y distance is 3.94 Å and Ni–Ni 3.94 Å.", "Formation energy: −0.698 eV per atom, from hcp Y (space group P6_3/mmc), ferromagnetic fcc Ni (space group Fm-3m) and Si (space group Fd-3m).", "Magnetism: no moments. No lower state came from starting with parallel spins.", "Band gap (PBE): none, so it is a metal. The density of states at the Fermi level, averaged over about 0.1 eV, is 0.25 per eV per atom."]}, "run_times": {"this_calculation": ["PBE single point, 5 runs (10 atoms): from 6 s (60 k-points, spin-polarised) to 35 s (560 k-points) on 4 vCPUs (AMD EPYC), summing to 93 s.", "PBE relaxation (10 atoms, 240 k-points, 6 steps): 18 s on 4 vCPUs (AMD EPYC).", "PBE relaxation (10 atoms, 560 k-points, 4 steps): 6 s on 16 vCPUs (AMD EPYC).", "PBE single point with band energies (10 atoms, 280 k-points, bands at 270 k-points): 16 s on 16 vCPUs (AMD EPYC).", "Together these used 13 vCPU-minutes."]}}